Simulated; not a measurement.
{"formula": "La2Co7", "space_group": "P6_3/mmc", "property": "magnetic moments under pressure", "method": {"name": "r²SCAN, from cells of slightly less and more volume with the shape and atoms relaxed, at 0 K", "program": "dft", "known_error": "In our tests of r²SCAN on three strongly magnetic metals, the net moment's fall with pressure was within 12% of the measured one in two of them, but three times too small in YFe₂, and in 29 crystals whose d ln m/d ln V was 1 or more, another meta-GGA found no magnetic order in half, and typically differed by a factor of two in the rest."}, "notes": ["The remaining notes are on the crystal's structure and ground state.", "r²SCAN puts the magnetic metals Cr, Fe and Co too low in energy beside many of their compounds, so one that has been made can seem unstable, most of all where that element is among its competing phases.", "r²SCAN can give a metal moments that are too large, or that the real one lacks, and can choose the wrong order."], "caution": "Some of these results are doubtful; see the notes after them.", "values": {"log_moment_slope_with_log_volume": 0.84, "hydrostatic_bulk_modulus_GPa": 108}, "structure": {"cell": {"a": 5.166, "c": 23.999}, "sites": [["La", "4f", "1/3", "2/3", 0.0246], ["La", "4f", "1/3", "2/3", 0.172], ["Co", "2a", 0, 0, 0], ["Co", "4e", 0, 0, 0.1745], ["Co", "4f", "1/3", "2/3", 0.6647], ["Co", "6h", 0.8311, 0.6622, 0.25], ["Co", "12k", 0.1577, 0.3154, 0.5903]], "relaxed_in": "r²SCAN", "starting_structure": "a calculated one from the Open Quantum Materials Database"}, "ground_state": {"method": "r²SCAN", "program": "dft", "energy_above_hull_meV_per_atom": 97, "magnetic_order": "ferromagnetic"}, "notes_on_the_results": {"notes": ["Those differ slightly, which adds to the error of any difference between the runs, and can by itself fail a check.", "With 2% less and more volume (steps of 0.02 in ln V), and the shape and atoms relaxed, in the same magnetic order, the pressure changes by +2.26 and −2.05 GPa, which is a bulk modulus of 108 GPa. Each 1% of volume changes a by 0.39% and c by 0.23%.", "The integral of the spin density's size, which is 1.61 μB per atom, changes by −1.66% when squeezed and by +1.68% when stretched, so d ln m/d ln V is 0.84. The net moment changes by −0.102 and +0.122 μB per formula unit.", "Its elastic constants didn't settle whether the structure is mechanically stable, and these results are for it with its symmetry kept.", "The remaining notes are on the crystal's structure and ground state.", "Another structure of this formula, one from the Materials Project in space group R-3m, lies 7 meV per atom below the crystal."]}, "run_times": {"this_property": ["r²SCAN relaxation in a fixed cell, 3 runs (36 atoms, 300 k-points, spin-polarised): from 1.7 min (1 step) to 2.8 min (5 steps) on 16 vCPUs (AMD EPYC), summing to 6.2 min.", "r²SCAN relaxation in a fixed cell, 2 runs (36 atoms, 300 k-points, spin-polarised): 9.2 min (3 steps) and 14 min (5 steps) on 16 vCPUs (AMD EPYC).", "Together these used 7.9 vCPU-hours."]}}